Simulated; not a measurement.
{"formula": "CdZnTe2", "space_group": "R3m", "property": "point defect", "of": {"defect": "N on Te's site", "site": ["Te", "3a", 0, 0, 0.6176]}, "method": {"name": "HSE06 supercell at one k-point, with the atoms held where r²SCAN+rVV10 left them after a search in PBEsol, and corrected for its size", "program": "VASP 6.6.1, with our DFT code for the band gap and the permittivities, and pydefect 0.10.1 for the correction", "known_error": "Only two deep acceptors' levels were checked, which were 0.06 and 0.13 eV deeper than measured."}, "notes": ["Charges from +1 to −1 were calculated, in a supercell of 48 atoms whose images lie 11.8 Å apart. There, at one mean-value k-point, away from Γ, VASP relaxed eleven defect structures with PBEsol, and then, with r²SCAN+rVV10, the best at each charge that the defect held. A relaxation stops, often at its first step in the second functional, once it is predicted to gain under 4 meV more in the first or 8 meV in the second, and that gain is counted. One that runs out of steps may have up to 50 meV left. The size correction (after Kumagai and Oba) uses a static permittivity of 10.5 to 10.7 by axis. Of two sites it is on the one that is lowest at a charge of −1, by 0.35 eV in PBEsol. Its other charges were started only there, and on another site its levels may differ.", "Only the nearest neighbours are listed, so longer bonds may be left out.", "A shallow level's depth isn't the hybrid's own, since the model takes its mass and permittivity from the study in r²SCAN.", "The remaining notes are on the crystal's structure and ground state.", "The gap in r²SCAN+rVV10 is typically 20 to 30% too narrow, by our tests.", "With spin–orbit coupling a gap in r²SCAN+rVV10 is usually too narrow, so it needn't be nearer the real one than the gap without."], "caution": "Some of these results are doubtful; see the notes after them.", "values": {"host_band_gap_eV": 1.69, "stable_charges": [0, -1], "transition_levels": [{"charges": "0/-1", "above_valence_band_eV": 0.06, "below_conduction_band_eV": 1.62, "kind": "shallow acceptor"}]}, "structure": {"cell": {"a": 4.446, "c": 21.933}, "sites": [["Cd", "3a", 0, 0, 0], ["Zn", "3a", 0, 0, 0.4977], ["Te", "3a", 0, 0, 0.128], ["Te", "3a", 0, 0, 0.6176]], "relaxed_in": "r²SCAN+rVV10", "starting_structure": "a calculated one from the Alexandria database"}, "ground_state": {"method": "r²SCAN+rVV10", "program": "our DFT code", "energy_above_hull_meV_per_atom": 21, "magnetic_order": "none"}, "notes_on_the_results": {"notes": ["VASP then ran HSE06 on two of the defect's structures and on the perfect cell, with the atoms held. Those are the states that were stable in r²SCAN or might become so, and the hybrid hasn't tested any other charge. The valence-band top is the perfect cell's highest level, moved by r²SCAN's step from its k-point to the true top, and the gap of 1.7 eV is HSE06's by our DFT code. These values leave out spin–orbit coupling, which narrows the ground state's gap by 0.27 eV.", "As the Fermi level rises through the gap, the defect's charge goes from 0 to −1. (0/−1) is shallow: no deeper state of its hole was found, and a hydrogen-like model with a calculated band mass of 0.53 free-electron masses binds it by roughly 0.064 eV. No positive state was found to be stable in the gap.", "Counting from the valence-band top, the study from r²SCAN+rVV10's energies, in the same gap, has (0/−1) shallow, about 0.064 eV from the valence-band top by a hydrogen-like model.", "At a charge of −1, it has 1 Zn at 1.93 Å and 3 Cd at 2.19 Å, where Te had 1 Zn at 2.63 Å and 3 Cd at 2.78 Å, and one Zn atom has moved 0.7 Å towards the defect's site.", "In HSE06 some of the charge is in a band at a charge of 0, so that state is left out.", "These further numbers aren't settled. A state at a charge of 0 isn't counted, since some of the charge is in a band. If it is counted, then by HSE06's own states, at 0 and −1, (0/−1) lies 0.06 eV above the valence-band top. The energy of so spread a hole depends on the cell. At its one k-point, the perfect crystal's highest filled level lies 0.15 eV below the valence-band top, and the hole gains up to 0.09 eV by exchange with itself.", "The remaining notes are on the crystal's structure and ground state.", "Another structure of this formula, one from the Materials Project in space group I-42d, lies 18 meV per atom below the crystal."]}, "run_times": {"this_property": ["Our DFT code, r²SCAN single point, 2 runs (4 atoms): 6 s (108 k-points) and 7 s (338 k-points) on 4 vCPUs (AMD EPYC).", "Our DFT code, r²SCAN single point with band energies, 3 runs (4 atoms): from 4 s (108 k-points, bands at 3 k-points) to 15 s (196 k-points, bands at 4 k-points) on 4 vCPUs (AMD EPYC), summing to 27 s.", "Our DFT code, HSE06 single point (4 atoms, 108 k-points): 17 s on 16 vCPUs (AMD EPYC).", "Our DFT code, r²SCAN DFPT Γ-point phonons, permittivity and Born charges with their ground state (4 atoms, 196 k-points, 784-point k-mesh for the density and further k-points of its own for the field's response): 33 s on 16 vCPUs (AMD EPYC).", "pydefect, finite-size charge corrections, 11 runs: 2 to 3 s each on 4 vCPUs (AMD EPYC), summing to 32 s.", "Its runs, timed or not, include those on the perfect crystal, and the semilocal search for the defect's structures."]}}